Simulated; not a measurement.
{"formula": "TlGdS2", "space_group": "R-3m", "property": "lattice thermal conductivity", "of": {"temperature_K": 600}, "method": {"name": "the phonons' Boltzmann equation with three-phonon, four-phonon and isotope scattering but none by spins, and wave-like tunnelling between branches, on forces from r²SCAN+rVV10", "program": "The DFT code, phono3py 4.13 and FourPhonon 1.3, with our own scripts for the force constants", "known_error": "In our tests near 300 K, some in PBEsol, crystals that were too anharmonic for this method or had imaginary modes came out at 0.3 to 4 times the measured value."}, "notes": ["The crystal is taken as perfectly ordered, and any mixing of its elements on one kind of site, as in a solid solution, would usually lower the conductivity, and greatly if their masses differ widely.", "Wavevectors q are in the reciprocal axes of the conventional cell.", "The vibrations are calculated without spin–orbit coupling, which can shift them with such heavy atoms.", "The remaining notes are on the crystal's structure and ground state.", "The gap in r²SCAN+rVV10 is typically 20 to 30% too narrow, by our tests.", "With spin–orbit coupling a gap in r²SCAN+rVV10 is usually too narrow, so it needn't be nearer the real one than the gap without.", "r²SCAN+rVV10 can choose the wrong magnetic order, or give one to a crystal that really has none."], "caution": "Some of these results are doubtful; see the notes after them.", "structure": {"cell": {"a": 4.039, "c": 22.327}, "sites": [["Tl", "3a", 0, 0, 0], ["Gd", "3b", 0, 0, 0.5], ["S", "6c", 0, 0, 0.2339]], "relaxed_in": "r²SCAN+rVV10", "starting_structure": "a calculated one from the Materials Project"}, "values": {"conductivity_W_per_m_K": null}, "ground_state": {"method": "r²SCAN+rVV10", "program": "dft", "energy_above_hull_meV_per_atom": 0, "magnetic_order": "antiferromagnetic"}, "notes_on_the_results": {"notes": ["The conductivity isn't settled, since at 600 K the calculated widths of its phonons are on average 9.0% of their frequencies, and we trust this perturbation theory only up to 8%. Without four-phonon scattering, whose calculated rates are unsure once they are so high, the mean width would be 4.9%. The fitted force constants give no imaginary phonon.", "The solution itself came to 0.99 W/(m K), as a mean over directions. That and the figures below may be far off, and count as no values. In our tests, crystals that were too anharmonic mostly came out at 0.4 to 0.9 times their measured conductivities, but CuI at 4 times. The force constants were fitted to the forces in 78 randomly displaced supercells, with Born charges found by perturbation theory with PBEsol, on the crystal as relaxed in that.", "By direction, the solution came to 1.14 W/(m K) in the plane of a and b, and 0.68 along c.", "The forces are those of the antiferromagnetic state that was calculated, at 0 K. Its spins then have less symmetry than the crystal, so the fit averages the force constants over their domains, and misses the harmonic forces by 1.7%. Heat that the spins carry is left out, and so is their scattering of phonons. That scattering would lower the lattice's part, above all where the spins are disordered. In our test at 300 K, MnF₂, MnO and MnTe, and NiO and Fe₂O₃ with a U, came out at 0.7 to 1.4 times their measured conductivities, but Cr₂O₃ at 3.4 times.", "The heat capacity is 1.56 MJ/(m³ K). In displacements as large as classical thermal motion's, the cubic forces are 28% of the harmonic ones. The strongest bonds set that figure, which says little of a loosely held atom. Over all the modes, most of which carry little heat, the phonons' widths are on average 9.0% of their frequencies, and would be 4.9% without four-phonon scattering. Four-phonon collisions make 28% of the scattering of those that carry the heat.", "Half of the heat is carried by phonons below 67 cm⁻¹, and nine tenths below 129, in a spectrum that reaches 282 and whose widest gap runs from 140 to 176. Half is carried by free paths of over 4.9 nm, in modes that hold 3.2% of the heat capacity. Half is carried by phonons that are faster than 1.9 km/s, and half by those that live longer than 2.6 ps. These medians follow whichever modes still carry the heat, so more scattering can raise them.", "By frequency, in steps of 25 cm⁻¹ from zero, the shares of the heat are 28, 11, 14, 21, 14, 3, 0, 3 and 4%, with 2% above 225. By branch, counted from the lowest at each wavevector, the first 6 carry 14, 12, 14, 9, 22 and 21%, and the other 6 together 8%.", "These are the 8 modes with the largest shares of the heat on this mesh of 3,969 wavevectors, each with its number of equivalent wavevectors, its frequency, speed and lifetime, and their joint share: branch 3 at q = (1/21, 0, 0), ×6, 16 cm⁻¹, 3.5 km/s, 23 ps, 3.2%; branch 3 at q = (0, 0, 1/3), ×2, 18 cm⁻¹, 3.5 km/s, 47 ps, 2.8%; branch 1 at q = (0, 1/21, 1/3), ×6, 13 cm⁻¹, 2.0 km/s, 47 ps, 2.0%; branch 2 at q = (1/21, 0, 1/3), ×6, 13 cm⁻¹, 2.0 km/s, 37 ps, 1.7%; branch 2 at q = (1/21, 0, 0), ×6, 10 cm⁻¹, 2.2 km/s, 30 ps, 1.7%; branch 2 at q = (1/21, 1/21, 1/3), ×12, 18 cm⁻¹, 2.0 km/s, 20 ps, 1.5%; branch 3 at q = (0, 1/21, 1/3), ×6, 22 cm⁻¹, 3.2 km/s, 13 ps, 1.4%; branch 1 at q = (1/21, 1/21, 1/3), ×12, 17 cm⁻¹, 1.9 km/s, 20 ps, 1.3%. The modes nearest Γ also stand for the longer waves that the mesh misses, so their shares, and those of the lowest frequencies, depend on the mesh. The four-phonon rates are sampled at random, so the lifetime and share of a mode that is scattered mostly that way can be far off.", "It would be 45% higher without four-phonon scattering, the same with one isotope of each element, and the same by relaxation times. Tunnelling between modes gives 13% of it, or 0.12 W/(m K), which is left out of the shares of the heat above. Our own correction for the longest sound waves, which phono3py's mesh samples poorly, gives 6% of the conductivity. In grains of 100 nm, whose walls scatter every phonon, it is 0.87 W/(m K), or 88% as much. That includes 0.12 W/(m K) of tunnelling, which was calculated again with the walls' scattering added to the modes' widths. Of the heat in those grains, tunnelling aside, half is carried below 80 cm⁻¹ and nine tenths below 136, and the lowest three branches carry 33%. With tunnelling, the conductivity within such a grain is 1.04 W/(m K) along a, 1.04 along b and 0.54 along c. Tunnelling isn't calculated again for the mean values without four-phonon scattering and with one isotope of each element, but is held at 0.12 W/(m K).", "By the fitted force constants, the lowest optical mode at Γ is 45 cm⁻¹, moving the atoms mostly perpendicular to c, with 52% of its kinetic energy on Tl and 38% on Gd; and the lowest mode of the waves that double the cell, at q = (0, 0, 3/2), is 32 cm⁻¹, moving the atoms mostly perpendicular to c, with 100% of its kinetic energy on Tl. Under 40 cm⁻¹ the fit can be off by tens of cm⁻¹, and can hide a weak instability. A mode can be low because its atoms are heavy, so these shares needn't show which atom is held most loosely.", "At 600 K its phonons are strongly damped. Heat then also shifts their frequencies, which is left out, and can change the value by a third or more.", "A separate calculation of its harmonic spectrum, by frozen waves, found no imaginary mode at its own wavevectors.", "The remaining notes are on the crystal's structure and ground state.", "In rougher runs, whose k-points may differ, another magnetic order lies only 0.3 meV per Gd above the one that is given, and has a gap in r²SCAN+rVV10 that is about 0.4 eV wider."]}, "run_times": {"this_property": ["Drawing of randomly displaced supercells: 1 s on 4 vCPUs (AMD EPYC).", "r²SCAN+rVV10 single point, 82 runs (spin-polarised): from 10 s (24 atoms, 2×2×2 k-mesh) to 57 s (40 atoms, 18 k-points) on 16 vCPUs (AMD EPYC), summing to 33 min.", "PBEsol single point (8 atoms, 48 k-points, spin-polarised): 7 s on 4 vCPUs (AMD EPYC).", "PBEsol relaxation (8 atoms, 48 k-points, spin-polarised, 6 steps): 13 s on 4 vCPUs (AMD EPYC).", "PBEsol relaxation (8 atoms, 200 k-points, spin-polarised, 4 steps): 14 s on 16 vCPUs (AMD EPYC).", "PBEsol single point with band energies (8 atoms, 200 k-points, bands at 98 k-points, spin-polarised): 15 s on 16 vCPUs (AMD EPYC).", "PBEsol single point with band energies (8 atoms, 200 k-points, bands at 43 k-points, spin-polarised): 20 s on 4 vCPUs (AMD EPYC).", "PBEsol DFPT permittivity and Born charges with their ground state (8 atoms, 135 k-points, 240-point k-mesh for the field's response in a reduced basis, 1,008-point k-mesh for the sum of the electric susceptibility, spin-polarised): 2.4 min on 16 vCPUs (AMD EPYC).", "phono3py and FourPhonon, phonon Boltzmann transport with three-phonon scattering and randomly sampled four-phonon processes, after a fit of force constants to given forces (4 atoms, 3,969 three-phonon q-points): 2.5 min on 16 vCPUs (Intel Xeon).", "Together these used 10 vCPU-hours."]}}